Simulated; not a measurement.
{"formula": "Fe3Pt7", "space_group": "C2/m", "property": "magnetic moments under pressure", "method": {"name": "r²SCAN, from cells of slightly less and more volume with the shape and atoms relaxed, at 0 K", "program": "dft", "known_error": "In our tests of r²SCAN on three strongly magnetic metals, the net moment's fall with pressure was within 12% of the measured one in two of them, but three times too small in YFe₂, and in 29 crystals whose d ln m/d ln V was 1 or more, another meta-GGA found no magnetic order in half, and typically differed by a factor of two in the rest."}, "notes": ["The values leave out spin–orbit coupling.", "The remaining notes are on the crystal's structure and ground state.", "r²SCAN puts the magnetic metals Cr, Fe and Co too low in energy beside many of their compounds, so one that has been made can seem unstable, most of all where that element is among its competing phases.", "r²SCAN can give a metal moments that are too large, or that the real one lacks, and can choose the wrong order."], "structure": {"cell": {"a": 12.458, "b": 7.736, "c": 6.053, "beta": 91.43}, "sites": [["Fe", "4g", 0, 0.2325, 0], ["Fe", "4i", 0.2489, 0, 0.515], ["Fe", "4i", 0.3421, 0, 0.0996], ["Pt", "4i", 0.0528, 0, 0.3053], ["Pt", "4i", 0.1498, 0, 0.8908], ["Pt", "4i", 0.452, 0, 0.7426], ["Pt", "8j", 0.0999, 0.2685, 0.6054], ["Pt", "8j", 0.1997, 0.2471, 0.2029]], "relaxed_in": "r²SCAN", "starting_structure": "a calculated one from the Alexandria database"}, "values": {"log_moment_slope_with_log_volume": 0.36, "hydrostatic_bulk_modulus_GPa": 233}, "ground_state": {"method": "r²SCAN", "program": "dft", "energy_above_hull_meV_per_atom": 39, "magnetic_order": "ferromagnetic"}, "notes_on_the_results": {"notes": ["With 2% less and more volume (steps of 0.02 in ln V), and the shape and atoms relaxed, in the same magnetic order, the pressure changes by +4.90 and −4.41 GPa, which is a bulk modulus of 233 GPa. Each 1% of volume changes a by 0.36%, b by 0.31% and c by 0.33%, and the angles too.", "The integral of the spin density's size, which is 1.35 μB per atom, changes by −0.73% when squeezed and by +0.71% when stretched, so d ln m/d ln V is 0.36. The net moment changes by −0.083 and +0.083 μB per formula unit."]}, "run_times": {"this_property": ["r²SCAN relaxation in a fixed cell, 7 runs (20 atoms, 320 k-points, spin-polarised): from 76 s (1 step) to 3.5 min (3 steps) on 16 vCPUs, summing to 14 min."]}}